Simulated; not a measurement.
{"formula": "Rb2CdO2", "space_group": "Pbcn", "property": "relaxed structure and formation energy", "method": {"name": "r²SCAN", "program": "dft", "known_error": "On oxides and halides in our tests, it missed measured formation enthalpies by 0.07 eV per atom and volumes by 1% on average. Its competing phases and elements may have used any of our builds. Put on one zero, their energies agreed within 0.13 meV per atom in nine of ten, but about one magnetic run in fifty ended in another state."}, "notes": ["A learned potential took the relaxation's first steps, and DFT finished it. No distortion of lower symmetry was looked for, except any that an order of spins or orbitals brings, so the crystal may be unstable against one.", "The hull is built from a list of measured and predicted phases of these elements, in the same method. Most of those were relaxed by a learned potential and then loosely by DFT, which in a few left the potential's cell as it was.", "The formation energy is relative to bcc Rb, hcp Cd and O₂ molecules.", "The gap of an oxide of Zn, Cd, In or tetravalent Sn in r²SCAN is often half the real one."], "caution": "Some of these results are doubtful; see the notes after them.", "structure": {"cell": {"a": 10.598, "b": 6.373, "c": 6.272}, "sites": [["Rb", "8d", 0.1556, 0.1103, 0.0991], ["Cd", "4c", 0, 0.5356, 0.25], ["O", "8d", 0.0959, 0.3112, 0.4825]], "relaxed_in": "r²SCAN", "before_relaxation": {"source": "a calculated one from the Materials Project", "space_group": "Pbcn", "cell": {"a": 10.576, "b": 6.391, "c": 6.3}, "sites": [["Rb", "8d", 0.1558, 0.1087, 0.1025], ["Cd", "4c", 0, 0.5361, 0.25], ["O", "8d", 0.096, 0.31, 0.4824]]}}, "values": {"formation_energy_eV_per_atom": -1.246, "energy_above_hull_meV_per_atom": 0, "cohesive_energy_eV_per_atom": 2.9, "band_gap_eV": 1.83, "gap_is_direct": false, "least_direct_gap_eV": 1.87, "density_g_per_cm3": 4.94, "volume_Å3_per_atom": 21.18, "magnetic_order": "none", "dimensions_of_bonding": 3, "is_polar": false, "nearest_neighbours_Å": {"Cd–O": 2.19, "Rb–O": 2.78}, "neighbours": {"Rb": "4 O at 2.78 to 3.00 Å [RbO₄, with angles of 76 to 136°]", "Cd": "4 O (2 at 2.19 and 2 at 2.28 Å) [CdO₄, with angles of 90, 102, 124 and 127°]", "O": "2 Cd at 2.19 and 2.28 Å (90° apart) and 4 Rb at 2.78 to 3.00 Å"}, "shortest_distances_of_other_pairs_Å": {"Cd–Cd": 3.17, "Rb–Cd": 3.31, "Rb–Rb": 3.44}, "lowest_mixture_of_other_formulas": [{"formula": "Rb2Cd2O3", "space_group": "P2_1/c", "share_of_atoms": 0.56, "formation_energy_eV_per_atom": -1.256, "structure_is_from": "the Materials Project"}, {"formula": "Rb6CdO4", "space_group": "P6_3mc", "share_of_atoms": 0.44, "formation_energy_eV_per_atom": -1.18, "structure_is_from": "the Materials Project"}], "energy_above_that_mixture_meV_per_atom": -23}, "notes_on_the_results": {"notes": ["Through its 4 O, Cd shares edges with 2 Cd. That count leaves out Rb.", "Learned potentials relaxed some other structures of this formula and put them higher, and DFT didn't calculate them, so one may still be lower. The nearest is in space group I4/mmm, and is estimated to lie about 50 meV per atom higher.", "The relaxed crystal is itself among the listed phases, one from the Materials Project, and the Materials Project or the COD lists a sample in its space group.", "No moments survive from a start with parallel spins.", "The band gap is indirect, from the zone-boundary point k = (0.5, 0.5, 0) to Γ. The least direct gap lies at Γ. Here k is in the reciprocal axes of the conventional cell."]}, "run_times": {"relaxation_and_ground_state": ["r²SCAN single point, 2 runs (20 atoms): 18 s (24 k-points, spin-polarised) and 27 s (90 k-points) on 4 vCPUs (Intel Xeon 6975P-C).", "r²SCAN relaxation (20 atoms, 24 k-points, 5 steps): 22 s on 4 vCPUs (Intel Xeon 6975P-C).", "r²SCAN single point with band energies, 2 runs (20 atoms, 24 k-points): 10 s (bands at 15 k-points) and 24 s (bands at 58 k-points) on 4 vCPUs.", "Together these used 6.7 vCPU-minutes."]}}